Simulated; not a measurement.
{"formula": "Li3MnFeO6", "space_group": "C2", "property": "magnetic ordering temperature, exchange couplings and magnons", "method": {"name": "r²SCAN+U (U = 1.7 eV on Mn and 2.5 eV on Fe) fit to collinear orders' energies, with a classical Monte Carlo", "program": "The DFT code and UppASD 6.0.2", "known_error": "On oxides and fluorides with a U it was mostly too low, and came within a quarter of the measured ordering temperature for 7 of 9 in our first test but only 1 of 11 in a second, where it gave 0.1 to 2 times the measured one, and it was far too high for a ferromagnetic iodide."}, "notes": ["These values belong to the calculated collinear order, which may well not be the real one, and another order would have others.", "The couplings are from the energies of collinear orders, with the relaxed crystal held. 25 runs were made, in cells of up to 22 atoms. The k-meshes have 48 to 96 points.", "The model leaves out anisotropy, which can hold a collinear order against a small gain.", "The Curie–Weiss temperature is much rougher than an ordering temperature, and can have the wrong sign where couplings compete.", "A coupling's neighbours are the number of such pairs that an atom of its first site has, on average.", "With the same couplings, quantum spins S would have mean-field and Curie–Weiss temperatures (S + 1)/S times as large as these classical ones.", "With a U the couplings and magnons may still be too strong. Classical spins order too low, which can hide that in the temperature.", "The remaining notes are on the crystal's structure and ground state.", "In our tests on oxides, the gap in r²SCAN with a U missed measured ones by 0.5 eV on average, and was about as often too wide as too narrow.", "r²SCAN+U can choose the wrong magnetic order, or give one to a crystal that really has none."], "caution": "Some of these results are doubtful; see the notes after them.", "structure": {"cell": {"a": 4.837, "b": 8.581, "c": 5, "beta": 107.56}, "sites": [["Li", "2a", 0, 0, 0], ["Li", "2a", 0, 0.3197, 0], ["Li", "2b", 0, 0.1655, 0.5], ["Mn", "2b", 0, 0.5011, 0.5], ["Fe", "2b", 0, 0.8283, 0.5], ["O", "4c", 0.2169, 0.6677, 0.7126], ["O", "4c", 0.2423, 0.9775, 0.7188], ["O", "4c", 0.2509, 0.8494, 0.2833]], "relaxed_in": "r²SCAN+U (U = 1.7 eV on Mn and 2.5 eV on Fe)", "starting_structure": "a calculated one from the Open Quantum Materials Database"}, "values": {"mean_field_temperature_K": 92, "curie_weiss_temperature_K": -54, "model_keeps_the_order": false, "magnon_bandwidth_meV": null, "mean_spins_with_what_they_induce_μB": {"Mn": 3.0, "Fe": 3.0}, "chief_couplings": [{"pair": "Mn–Fe", "distance_Å": 2.81, "neighbours": 1, "spins": "opposed", "J_meV": -10.1}, {"pair": "Mn–Fe", "distance_Å": 2.84, "neighbours": 2, "spins": "opposed", "J_meV": -3.5}, {"pair": "Mn–Fe", "distance_Å": 5.07, "neighbours": 2, "spins": "opposed", "J_meV": 0.23}, {"pair": "Mn–Fe", "distance_Å": 5.59, "neighbours": 2, "spins": "opposed", "J_meV": -0.8}, {"pair": "Mn–Fe", "distance_Å": 5.73, "neighbours": 2, "spins": "opposed", "J_meV": -0.33}, {"pair": "Mn–Fe", "distance_Å": 6.46, "neighbours": 2, "spins": "opposed", "J_meV": -0.02}, {"pair": "Mn–Mn", "distance_Å": 4.84, "neighbours": 2, "spins": "parallel", "J_meV": 0.9}, {"pair": "Mn–Mn", "distance_Å": 4.93, "neighbours": 4, "spins": "parallel", "J_meV": 0.8}, {"pair": "Mn–Mn", "distance_Å": 5.0, "neighbours": 2, "spins": "parallel", "J_meV": 0.09}, {"pair": "Mn–Mn", "distance_Å": 5.81, "neighbours": 2, "spins": "parallel", "J_meV": -0.1}, {"pair": "Mn–Mn", "distance_Å": 6.48, "neighbours": 4, "spins": "parallel", "J_meV": 0.02}, {"pair": "Fe–Fe", "distance_Å": 4.84, "neighbours": 2, "spins": "parallel", "J_meV": 1.0}, {"pair": "Fe–Fe", "distance_Å": 4.93, "neighbours": 4, "spins": "parallel", "J_meV": 0.9}, {"pair": "Fe–Fe", "distance_Å": 5.0, "neighbours": 2, "spins": "parallel", "J_meV": -0.14}, {"pair": "Fe–Fe", "distance_Å": 5.81, "neighbours": 2, "spins": "parallel", "J_meV": -0.19}, {"pair": "Fe–Fe", "distance_Å": 6.48, "neighbours": 4, "spins": "parallel", "J_meV": 0.02}]}, "ground_state": {"method": "r²SCAN+U", "program": "dft", "energy_above_hull_meV_per_atom": 68, "magnetic_order": "ferrimagnetic"}, "notes_on_the_results": {"notes": ["They are fitted to E = −Σ J e·e over pairs of unit vectors, so a positive J favours parallel spins. There are 16 couplings, out to 6.5 Å, which take in those of longer bonds. The fit has no separate term for 2 bonds within that reach, the shortest at 5.77 Å, so their couplings are either missing or taken in by others. The fit misses the energies by 0.01 meV per spin, where those energies span 19 meV per spin.", "All of one atom's couplings add up to: Mn +23.7, Fe +23.9 meV. In such a sum each counts as positive where it favours this order. In the model, parallel spins lie 19 meV per spin above this order, with the structure held.", "Cooled in UppASD, the model ends in another collinear order, 0.03 meV per spin below this order. That gain is 0.2% of the cooled state's energy. In that state the Mn–Fe pairs at 5.07 Å that are opposed in this order have a mean cosine of +1.00, and the Mn–Fe pairs at 5.73 Å that are opposed in this order have a mean cosine of +1.00.", "In a classical Monte Carlo (UppASD) the cooled state orders at 44 K, against 92 K in mean field. That state isn't the collinear order that was calculated, but is nearly level with it and has no net moment either, so its temperatures are taken for the crystal's. In one direction its order has next to no stiffness, since its layers or chains are hardly coupled or since couplings cancel, and a lone layer or chain of such spins never quite orders. So the Monte Carlo's figure is only an estimate: the temperature at which the order spreads across the finite sample that was simulated, or across one of its layers. Whether and where the real crystal orders would depend on its anisotropy and on quantum fluctuations, which are left out."]}, "run_times": {"this_property": ["r²SCAN+U single point, 16 runs (spin-polarised): from 22 s (11 atoms, 96 k-points) to 53 s (22 atoms, 48 k-points) on 4 vCPUs (Intel Xeon), summing to 11 min.", "r²SCAN+U single point, 9 runs (22 atoms, 48 k-points, spin-polarised): 12 to 27 s each on 16 vCPUs (Intel Xeon), summing to 2.5 min.", "UppASD, classical Heisenberg Monte Carlo temperature scan with the model's ground state (2 spins and 25 couplings per cell, supercells of some thousands of spins): 48 s on 16 vCPUs (AMD EPYC).", "Together these used 94 vCPU-minutes."]}}